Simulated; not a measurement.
{"formula": "Ba2ZnReO6", "space_group": "Fm-3m", "property": "phonon spectrum", "method": {"name": "harmonic phonons by finite displacements in r²SCAN", "program": "Our DFT code for the forces and phonopy 4.13 for the interpolation, with our own scripts for the force constants and sums", "known_error": "In our tests of r²SCAN, 11 of 136 crystals with a measured structure had an imaginary mode, and in 7 crystals whose lowest mode was at 20i to 73i cm⁻¹, VASP's lay within 9 cm⁻¹ of it."}, "notes": ["The force constants are from frozen waves at 4 distinct wavevectors, on a superlattice that is at least 11 Å across.", "Its magnetic state has less symmetry than its space group, as has any distortion that comes with it, which can split modes, and where it makes two kinds of one named point, the softer is listed.", "The zone's boundary is listed only where a wave doubles the cell.", "The dispersion's lines are in the reciprocal axes of the conventional cell, and run from Γ up to the wave that doubles the primitive cell. A point with * is interpolated, which is least sure for the lowest branches, and can make a real mode imaginary. The moments make some equivalent directions unlike. Each line is only one of those, and its indices don't say which. Without the LO–TO splitting, its longitudinal modes may be too low at ζ = 0, and any interpolated point is less sure.", "A negative frequency is an imaginary one.", "The values leave out spin–orbit coupling.", "The remaining notes are on the crystal's structure and ground state.", "The magnetic orders were compared without spin–orbit coupling, which is strong on Re, and can change which is lowest.", "r²SCAN can choose the wrong magnetic order, or give one to a crystal that really has none."], "caution": "Some of these results are doubtful; see the notes after them.", "values": {"has_imaginary_modes": true, "most_imaginary_frequency_cm-1": -427, "most_imaginary_at": "X", "highest_frequency_cm-1": 790, "optical_frequencies_at_gamma_cm-1": [120, 120, 122, 132, 132, 133, 134, 145, 145, 153, 153, 153, 257, 271, 271, 317, 317, 319, 328, 328, 354, 412, 412, 568, 577, 577, 790], "frequencies_at_zone_boundary_cm-1": {"X": [-427, 91, 92, 96, 96, 96, 115, 115, 117, 124, 163, 167, 172, 173, 237, 238, 276, 277, 300, 346, 355, 362, 377, 404, 422, 451, 561, 567, 580, 663], "L": [52, 52, 74, 74, 98, 103, 108, 108, 138, 138, 152, 162, 178, 178, 179, 237, 311, 311, 312, 312, 342, 342, 397, 411, 461, 461, 489, 489, 598, 726]}, "dispersion_cm-1": {"(ζ, 0, 0)": {"ζ = 0": [0, 0, 0, 120, 120, 122, 132, 132, 133, 134, 145, 145, 153, 153, 153, 257, 271, 271, 317, 317, 319, 328, 328, 354, 412, 412, 568, 577, 577, 790], "ζ = 1/2*": [-179, 61, 66, 80, 107, 108, 112, 125, 127, 140, 144, 153, 163, 165, 190, 192, 271, 277, 288, 332, 341, 354, 370, 396, 407, 476, 535, 573, 581, 736], "ζ = 1": [-427, 91, 92, 96, 96, 96, 115, 115, 117, 124, 163, 167, 172, 173, 237, 238, 276, 277, 300, 346, 355, 362, 377, 404, 422, 451, 561, 567, 580, 663]}, "(ζ, ζ, 0)": {"ζ = 0": [0, 0, 0, 120, 120, 122, 132, 132, 133, 134, 145, 145, 153, 153, 153, 257, 271, 271, 317, 317, 319, 328, 328, 354, 412, 412, 568, 577, 577, 790], "ζ = 1/2*": [-74, 78, 83, 95, 107, 108, 110, 123, 127, 146, 165, 170, 182, 187, 203, 262, 269, 294, 304, 306, 343, 352, 383, 399, 403, 432, 503, 569, 585, 729], "ζ = 1": [-427, 91, 92, 96, 96, 96, 115, 115, 117, 124, 163, 167, 172, 173, 237, 238, 276, 277, 300, 346, 355, 362, 377, 404, 422, 451, 561, 567, 580, 663]}, "(ζ, ζ, ζ)": {"ζ = 0": [0, 0, 0, 120, 120, 122, 132, 132, 133, 134, 145, 145, 153, 153, 153, 257, 271, 271, 317, 317, 319, 328, 328, 354, 412, 412, 568, 577, 577, 790], "ζ = 1/4*": [38, 41, 86, 106, 112, 113, 127, 128, 129, 145, 148, 160, 169, 170, 173, 264, 275, 287, 321, 331, 333, 347, 353, 382, 404, 422, 538, 554, 594, 759], "ζ = 1/2": [73, 75, 85, 95, 97, 103, 123, 135, 136, 138, 154, 165, 180, 185, 187, 257, 291, 299, 335, 340, 347, 373, 384, 421, 442, 448, 478, 489, 606, 731]}}, "density_of_states": {"bin_width_cm-1": 40, "percent_of_modes": [1, 3, 17, 12, 12, 4, 5, 7, 8, 7, 6, 1, 2, 3, 5, 0, 0, 2, 1, 0], "percent_imaginary": 3.3}, "mean_frequency_cm-1": null, "zero_point_energy_meV_per_atom": null, "vibrational_entropy_J_per_K_mol_atoms": null, "isochoric_heat_capacity_J_per_K_mol_atoms": null}, "structure": {"cell": {"a": 8.102}, "sites": [["Ba", "8c", 0.25, 0.25, 0.25], ["Zn", "4a", 0, 0, 0], ["Re", "4b", 0.5, 0.5, 0.5], ["O", "24e", 0.2623, 0, 0]], "relaxed_in": "r²SCAN", "starting_structure": "a calculated one from the Materials Project"}, "ground_state": {"method": "r²SCAN", "program": "our DFT code", "energy_above_hull_meV_per_atom": 3, "magnetic_order": "ferromagnetic"}, "notes_on_the_results": {"notes": ["With so small a gap the electrons are smeared by 0.15 eV, as a metal's are, which can put some of them across it.", "The band gap in r²SCAN is too small for Born charges, so the LO–TO splitting is left out near Γ, and the top of each band of modes may be too low. So may the highest frequency, and any gap between the bands may be too wide or not be real.", "There are imaginary modes at 1 of the 4 wavevectors that were calculated. The lowest calculated mode is 427i cm⁻¹ at X. It has 100% of its kinetic energy on O, and moves the atoms mostly across the wavevector. O moves furthest. So the crystal, as calculated, would distort at 0 K.", "The sums over the modes don't count as values, since they need every mode to be real. With every imaginary mode, which is 3.3% of all, taken as a real one of the same size, the sums over the zone give a mean frequency of 271 cm⁻¹, a zero-point energy of 50.3 meV per atom, and at 298 K an entropy of 25.9 and a heat capacity of 21.1 J/(K·mol of atoms). The lowest gap in the spectrum runs from 608 to 663 cm⁻¹.", "In a magnet with a gap, an imaginary mode of over half the spectrum's highest frequency may mean that the electrons' calculated state is itself unstable, or nearly so, to another order of charges or orbitals. Its size may then be far off, and it needn't show that the real crystal distorts.", "The forces are those of its calculated ferromagnetic order at 0 K.", "The remaining notes are on the crystal's structure and ground state.", "A distortion to a lower symmetry strains the crystal by up to 0.5% and shifts atoms by up to 0.01 Å, which is averaged out in the structure that is given.", "Without a U, the gap in r²SCAN of a compound with moments on an open d shell can be several times too narrow."]}, "run_times": {"this_property": ["Our DFT code, r²SCAN single point (10 atoms, 8×8×8 k-mesh, spin-polarised): 35 s on 4 vCPUs (AMD EPYC).", "Our DFT code, r²SCAN single point, 34 runs (spin-polarised): from 29 s (10 atoms, 8×8×8 k-mesh) to 87 s (20 atoms, 256 k-points) on 16 vCPUs (AMD EPYC), summing to 36 min.", "phonopy, phonon spectrum and thermal properties from given force constants (10 atoms): 2 s on 4 vCPUs (AMD EPYC).", "phonopy, phonon density of states from given force constants (10 atoms): 2 s on 4 vCPUs (AMD EPYC).", "phonopy, phonon dispersion from given force constants (10 atoms): 2 s on 4 vCPUs (AMD EPYC).", "Together these used 9.7 vCPU-hours."]}}